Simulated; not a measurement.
{"property": "core-level binding energies and their shifts (XPS)", "surface": "hydroxylated monoclinic HfO₂(-111), with 2.3 terminal OH and 2.3 bridging OH per nm²", "species": "What this step leaves on the surface.", "step": "Later ligand exchange, on hydroxylated monoclinic HfO₂(-111), with 2.3 terminal OH and 2.3 bridging OH per nm²: first HfCp(NMe₂)₃ binds at O–H and loses NMe₂ as HNMe₂; and in this step the grafted group loses NMe₂ as HNMe₂ to another O–H", "equation": "O–H* + O–Hf(C₅H₅)(NMe₂)₂* → (O)₂Hf(C₅H₅)(NMe₂)* + HNMe₂", "notation": "A star marks what is bound to the surface. The atoms before a grafted atom count the surface's hydrogens that its ligands have taken, and it may be bonded to more. Cp is cyclopentadienyl and NMe₂ is dimethylamido.", "molecules": ["HfCp(NMe₂)₃, (cyclopentadienyl)tris(dimethylamido)hafnium", "HNMe₂, dimethylamine"], "structure_from": "r²SCAN+rVV10 in our DFT code relaxed it, after a search with a learned potential. In that functional the step's energy is +0.96 eV, where a negative one is downhill. That doesn't show that the step occurs, and the product may have lower forms.", "series": ["Core levels after a step on several surfaces: first HfCp(NMe₂)₃ binds at X–H and loses NMe₂ as HNMe₂; and in this step the grafted group loses NMe₂ as HNMe₂ to another X–H, changing the surface", "Core levels after a step on hydroxylated monoclinic HfO₂(-111), with 2.3 terminal OH and 2.3 bridging OH per nm²: first M(C₅H₅)(NMe₂)₃ binds at O–H and loses NMe₂ as HNMe₂; and in this step the grafted group loses NMe₂ as HNMe₂ to another O–H, changing the central atom M", "Core levels after a step on hydroxylated monoclinic HfO₂(-111), with 2.3 terminal OH and 2.3 bridging OH per nm²: first a precursor of Hf binds at O–H and loses NMe₂ as HNMe₂; and in this step the grafted group loses NMe₂ as HNMe₂ to another O–H, changing the rest of the precursor", "Core levels after a step on hydroxylated monoclinic HfO₂(-111), with 2.3 terminal OH and 2.3 bridging OH per nm²: HfCp(NMe₂)₃ loses one NMe₂ after another, the first as it arrives from the gas, changing the number of ligands already lost"], "slab": "The slab was cut from the bulk crystal, with 3 trilayers, of which the lowest is held. Water was split on it, at places that were sought with the learned potential PET-MAD and ranked in r²SCAN+rVV10. Its back has the same ending, which is held too. Here its cell has 78 O, 37 Hf, 21 H, 7 C and N in all, on 1.31 nm², which makes 0.76 of the added species per nm². A terminal OH can lean over to bridge two Hf at almost no change of energy, so an adsorbate can move it. On the like face of ZrO₂ every OH is bridging.", "definition": "A binding energy is the energy that takes one electron out of that atom's core shell, with the other electrons relaxed and the nuclei held, as in the main line of an X-ray photoelectron spectrum (XPS). It counts from the clean face's vacuum level, with the substrate's own lines held where they are on the clean face, as spectra are aligned in practice. A measured spectrum counts from the sample's Fermi level, and so lies several eV lower, so it's the distances between the lines here, the substrate's included, that compare with one. A shift is this line less the other, so that a positive one is a higher binding energy. Its initial-state part is the change in the depth of the shell's Kohn–Sham level without a hole, and its final-state part is the rest, which is negative where the hole is better screened. Satellites, multiplets and vibrations are left out.", "method": "Plane-wave PAW DFT in VASP 6.6.1, in r²SCAN, HSE06 and PBEsol, all on that one structure, with a cutoff of 450 eV, real-space projectors, Gaussian smearing of 0.05 eV, the Γ point, and the Coulomb kernel cut off across the vacuum. The PAW files are O, Hf_sv_GW, H, C and N_GW. Each energy is the difference of two self-consistent total energies, with and without the hole (ΔSCF). The hole is spherical and has no spin, and the rest of the core is frozen. The runs have no spin. The electron leaves the slab. Our own classical correction turns the thin slab, with a hole in every cell, into a thick solid with one hole. It treats the hole as a charge in a layered dielectric (after Komsa and Pasquarello, Phys. Rev. Lett. 110, 095505, 2013), whose permittivity is the slab's own answer to a field in r²SCAN. With a hole the bands' fillings are held, with few or no empty bands, so VASP's warnings of too few bands and of their order are expected. The energy is minimised until a step gains under 3 meV, or for at most 16 steps (twice, if those still gain over 30), in PBEsol from the ground state's orbitals, and then in each other functional from the last one's. That aims at the state which grows out of the ground state, though where the hole pulls an empty level down, electrons can drift into it. Charges are Bader's, from critic2, and count the hole's own. They're only a rough guide to a shift, since a hole makes its atom's basin swell, and the border between two atoms of one element moves easily. So a species' gain of Bader electrons overstates what the hole draws from the slab, most of all where its atom is bonded to the surface. A bond here is a distance within about 0.4 Å of the sum of two covalent radii.", "scale": "The calculation gives only differences, so each functional is made to match one measured line of each element, which no shift depends on: Hf 4f7/2 at 14.2 eV from the Fermi level in hafnium (as given by the X-Ray Data Booklet), with HSE06 made to match r²SCAN on HfCl4 gas instead; N 1s at 405.52 eV in NH3 gas (as given by Jana and Herbert, 2023); C 1s at 290.84 eV in CH4 gas (as given by Wang and Chong, 2025); O 1s at 539.9 eV in H2O gas (as given by Ozaki et al., 2016). ", "known_errors": "Our lab check was on OH, water and small molecules on oxides, half of them on TiO₂. r²SCAN missed 14 measured shifts between two lines of one element in one sample by 0.30 eV on average, or 11% of their mean size (HSE06 by 0.31 eV and PBEsol by 0.29 eV), and by 1.1 at most, and had the right sign in 14 of the 14 of 0.2 eV or more. It missed 4 distances between lines of unlike elements by 0.34 eV on average, or 0.16% (HSE06 by 0.26 eV and PBEsol by 0.53 eV), and by 0.5 at most. That met our own marks. It had no case like this one, with such a species on this sort of substrate, so these values' errors may be larger. A transition metal's own line in a compound is less sure: r²SCAN missed 6 measured shifts of Ti, Cr, Fe and Co between gases by 0.45 eV on average, or 18% (HSE06 by 0.30 eV). The scale of Hf is set in a metallic crystal, and carries over to other materials less well. On such scales r²SCAN's binding energies of gases were off from measurements by -0.1 to +0.1 eV for Sn, -1.2 to -0.3 eV for Ti, -1.1 to -0.3 eV for Cr, +0.3 to +0.4 eV for Fe and +0.2 to +0.9 eV for Co (at most 0.3%), and no other element was tested. A distance between such a line and another element's has that error too, and shifts between like compounds should be surer. On the molecules by which we chose the PAW files, r²SCAN's shifts differed on average from those of all-electron PySCF, whose whole core relaxes, by 0.04 eV for Hf (2%; 3 molecules; 0.25 eV in the final-state part alone), 0.04 eV for N (1%; 8 molecules; 0.02 eV in the final-state part alone), 0.05 eV for C (1%; 10 molecules; 0.03 eV in the final-state part alone) and 0.03 eV for O (2%; 8 molecules; 0.05 eV in the final-state part alone). In tests on a few insulators and semiconductors, a line moved by 0.03 eV on average and 0.16 at most with the holes twice as far apart, at the same coverage (21 holes, in PBEsol); by 0.03 eV on average and 0.10 at most with a thicker slab (9 holes, in PBEsol); by 0.01 eV on average and 0.08 at most with a finer k-mesh (15 holes, in PBEsol); by 0.03 eV on average and 0.13 at most with a cutoff of 600 eV and exact projectors (9 holes, in r²SCAN). Between our thin slabs of one compound, the distance of the substrate's own lines from each other varies by up to about 0.4 eV (0.7 in SrTiO₃). No shift of a surface species from a free molecule was checked against measurements, and such a one also has the error of the face's vacuum level. The lines are for this coverage, and include the field of the species in the other cells. In three PBEsol tests outside metals, a quarter of the coverage moved a line by 0.14 to 0.37 eV, or 14 to 27% of the species' change to the vacuum level. A line also depends on its structure: bonds 0.02 Å shorter moved one molecule's Hf 4f by 0.22 eV.", "not_calculated": "The lines of 3 further sorts of atom in or beside the species.", "substrate": {"about": "Its own lines are of a hole on one atom near the clean slab's middle, which is only 5 Å under its outermost atoms, moved by their initial-state shifts to the mean of that element's atoms there.", "binding_energy_eV": {"Hf 4f7/2": {"r²SCAN": 21.33, "HSE06": 21.31, "PBEsol": 20.97}, "O 1s": {"r²SCAN": 535.2, "HSE06": 535.2, "PBEsol": 535.35}}, "standard_deviation_of_those_atoms'_levels_in_r²SCAN_eV": {"Hf": 0.05, "O": 0.21}, "electronic_permittivity_in_the_slab's_middle_in_r²SCAN": 4.5, "change_of_the_vacuum_level_from_the_clean_face's_in_r²SCAN_eV": -0.34}, "lines": [{"line": "Hf 4f7/2", "atom": "Hf1", "which_is": "Hf in C7H11HfN, bonded to N and 5 C, and to 4 O of the surface", "atoms_like_it_with_itself": 1, "bond_lengths_ang": {"N": [2.27], "C": [2.5, 2.5, 2.51, 2.55, 2.56], "surface O": [1.93, 2.06, 2.33, 2.78]}, "height_over_the_clean_face's_outermost_heavy_atom_ang": 0.5, "binding_energy_eV": {"r²SCAN": 20.84, "HSE06": 20.77, "PBEsol": 20.54}, "shifts": [{"from": "the substrate's own line", "eV": {"r²SCAN": -0.49, "HSE06": -0.54, "PBEsol": -0.43}, "initial-state_part_in_r²SCAN_eV": -0.45, "final-state_part_in_r²SCAN_eV": -0.04}, {"from": "free HfCp(NMe2)3's Hf bonded to 3 N and 5 C", "eV": {"r²SCAN": 0.39, "HSE06": 0.38, "PBEsol": 0.37}, "initial-state_part_in_r²SCAN_eV": 1.19, "final-state_part_in_r²SCAN_eV": -0.8}], "in_r²SCAN": {"bader_charge_without_and_with_the_hole_e": [2.42, 2.44], "species'_gain_of_bader_electrons_with_the_hole": 0.48, "correction_for_the_hole's_images_already_included_eV": 2.67}}, {"line": "N 1s", "atom": "N2", "which_is": "N in C7H11HfN, bonded to 2 C and Hf, and to Hf of the surface", "atoms_like_it_with_itself": 1, "bond_lengths_ang": {"C": [1.47, 1.47], "Hf": [2.27], "surface Hf": [2.33]}, "height_over_the_clean_face's_outermost_heavy_atom_ang": 0.7, "binding_energy_eV": {"r²SCAN": 403.08, "HSE06": 403.16, "PBEsol": 403.24}, "shifts": [{"from": "free HfCp(NMe2)3's N bonded to 2 C and Hf (the mean of 3 such atoms, at 402.88 eV in r²SCAN, which lie from 402.71 to 402.98)", "eV": {"r²SCAN": 0.2, "HSE06": 0.29, "PBEsol": 0.17}, "initial-state_part_in_r²SCAN_eV": 1.21, "final-state_part_in_r²SCAN_eV": -1.01}], "in_r²SCAN": {"bader_charge_without_and_with_the_hole_e": [-1.28, -1.2], "species'_gain_of_bader_electrons_with_the_hole": 0.24, "correction_for_the_hole's_images_already_included_eV": 2.65}}, {"line": "C 1s", "atom": "C3", "which_is": "C in C7H11HfN, bonded to 3 H and N", "atoms_like_it_with_itself": 2, "bond_lengths_ang": {"H": [1.09, 1.1, 1.1], "N": [1.47]}, "height_over_the_clean_face's_outermost_heavy_atom_ang": 1.5, "binding_energy_eV": {"r²SCAN": 290.37, "HSE06": 290.41, "PBEsol": 290.32}, "shifts": [{"from": "free HfCp(NMe2)3's C bonded to 3 H and N", "eV": {"r²SCAN": -0.38, "HSE06": -0.35, "PBEsol": -0.41}, "initial-state_part_in_r²SCAN_eV": 0.6, "final-state_part_in_r²SCAN_eV": -0.98}], "in_r²SCAN": {"bader_charge_without_and_with_the_hole_e": [0.3, -0.8], "species'_gain_of_bader_electrons_with_the_hole": 0.16, "range_of_the_like_atoms'_initial-state_shifts_from_this_one_eV": [0.0, 0.18], "correction_for_the_hole's_images_already_included_eV": 2.74}}, {"line": "C 1s", "atom": "C4", "which_is": "C in C7H11HfN, bonded to H, 2 C and Hf", "atoms_like_it_with_itself": 5, "bond_lengths_ang": {"H": [1.08], "C": [1.41, 1.42], "Hf": [2.56]}, "height_over_the_clean_face's_outermost_heavy_atom_ang": 1.9, "binding_energy_eV": {"r²SCAN": 289.49, "HSE06": 289.58, "PBEsol": 289.52}, "shifts": [{"from": "free HfCp(NMe2)3's C bonded to H, 2 C and Hf", "eV": {"r²SCAN": -0.44, "HSE06": -0.45, "PBEsol": -0.47}, "initial-state_part_in_r²SCAN_eV": 0.43, "final-state_part_in_r²SCAN_eV": -0.87}], "in_r²SCAN": {"bader_charge_without_and_with_the_hole_e": [-0.08, -1.27], "species'_gain_of_bader_electrons_with_the_hole": 0.19, "range_of_the_like_atoms'_initial-state_shifts_from_this_one_eV": [-0.13, 0.1], "correction_for_the_hole's_images_already_included_eV": 2.83}}, {"line": "O 1s", "atom": "O5", "which_is": "surface O bonded to 3 Hf, and to Hf of the species", "atoms_like_it_with_itself": 1, "bond_lengths_ang": {"Hf": [2.07, 2.17, 2.24], "species Hf": [2.78]}, "height_over_the_clean_face's_outermost_heavy_atom_ang": -1.5, "binding_energy_eV": {"r²SCAN": 534.69, "HSE06": 534.67, "PBEsol": 534.85}, "shifts": [{"from": "the substrate's own line", "eV": {"r²SCAN": -0.52, "HSE06": -0.53, "PBEsol": -0.5}, "initial-state_part_in_r²SCAN_eV": -0.45, "final-state_part_in_r²SCAN_eV": -0.07}], "in_r²SCAN": {"bader_charge_without_and_with_the_hole_e": [-1.33, -0.81], "correction_for_the_hole's_images_already_included_eV": 2.42}}, {"line": "O 1s", "atom": "O6", "which_is": "surface O bonded to 3 Hf, and to Hf of the species", "atoms_like_it_with_itself": 1, "bond_lengths_ang": {"Hf": [2.16, 2.19, 2.25], "species Hf": [2.33]}, "height_over_the_clean_face's_outermost_heavy_atom_ang": -1.4, "binding_energy_eV": {"r²SCAN": 535.33, "HSE06": 535.32, "PBEsol": 535.44}, "shifts": [{"from": "the substrate's own line", "eV": {"r²SCAN": 0.12, "HSE06": 0.13, "PBEsol": 0.1}, "initial-state_part_in_r²SCAN_eV": 0.12, "final-state_part_in_r²SCAN_eV": 0.0}], "in_r²SCAN": {"bader_charge_without_and_with_the_hole_e": [-1.37, -0.83], "correction_for_the_hole's_images_already_included_eV": 2.44}}, {"line": "Hf 4f7/2", "atom": "Hf7", "which_is": "surface Hf bonded to 6 O, and to N of the species", "atoms_like_it_with_itself": 1, "bond_lengths_ang": {"O": [2.11, 2.11, 2.14, 2.17, 2.19, 2.2], "species N": [2.33]}, "height_over_the_clean_face's_outermost_heavy_atom_ang": -1.5, "binding_energy_eV": {"r²SCAN": 21.25, "HSE06": 21.23, "PBEsol": 20.91}, "shifts": [{"from": "the substrate's own line", "eV": {"r²SCAN": -0.08, "HSE06": -0.07, "PBEsol": -0.07}, "initial-state_part_in_r²SCAN_eV": -0.06, "final-state_part_in_r²SCAN_eV": -0.02}], "in_r²SCAN": {"bader_charge_without_and_with_the_hole_e": [2.64, 2.75], "correction_for_the_hole's_images_already_included_eV": 2.43}}, {"line": "O 1s", "atom": "O8", "which_is": "surface O bonded to Hf, and to Hf of the species", "atoms_like_it_with_itself": 1, "bond_lengths_ang": {"Hf": [2.01], "species Hf": [1.93]}, "height_over_the_clean_face's_outermost_heavy_atom_ang": 0.3, "binding_energy_eV": {"r²SCAN": 533.99, "HSE06": 533.94, "PBEsol": 534.17}, "shifts": [{"from": "the substrate's own line", "eV": {"r²SCAN": -1.21, "HSE06": -1.26, "PBEsol": -1.17}, "initial-state_part_in_r²SCAN_eV": -1.23, "final-state_part_in_r²SCAN_eV": 0.02}], "in_r²SCAN": {"bader_charge_without_and_with_the_hole_e": [-1.21, -0.73], "correction_for_the_hole's_images_already_included_eV": 2.58}}, {"line": "O 1s", "atom": "O9", "which_is": "surface O bonded to 2 Hf, and to Hf of the species", "atoms_like_it_with_itself": 1, "bond_lengths_ang": {"Hf": [2.04, 2.14], "species Hf": [2.06]}, "height_over_the_clean_face's_outermost_heavy_atom_ang": -0.7, "binding_energy_eV": {"r²SCAN": 534.79, "HSE06": 534.79, "PBEsol": 534.95}, "shifts": [{"from": "the substrate's own line", "eV": {"r²SCAN": -0.42, "HSE06": -0.41, "PBEsol": -0.4}, "initial-state_part_in_r²SCAN_eV": -0.51, "final-state_part_in_r²SCAN_eV": 0.09}], "in_r²SCAN": {"bader_charge_without_and_with_the_hole_e": [-1.28, -0.78], "correction_for_the_hole's_images_already_included_eV": 2.49}}], "agreement_of_the_functionals": {"shifts_whose_sign_they_agree_on": 8, "shifts_whose_sign_they_disagree_on": 0, "other_shifts_within_0.1_eV_of_zero_in_one_or_more": 2, "their_mean_span": "0.05 eV, or 12% of the shifts' mean size"}, "clean_face's_top_atoms'_binding_energies_in_r²SCAN_eV": ["O bonded to H and Hf, 0.0 Å deep: 535.96", "Hf bonded to 7 O, 1.9 Å deep: 21.28", "Hf bonded to 7 O, 2.2 Å deep: 21.59", "O bonded to H and 2 Hf, 0.6 Å deep: 536.22", "O bonded to 3 Hf, 1.3 Å deep: 534.75", "O bonded to 3 Hf, 1.2 Å deep: 535.15", "Hf bonded to 6 O, 1.9 Å deep: 21.52", "O bonded to 4 Hf, 2.8 Å deep: 535.51", "O bonded to 3 Hf, 2.0 Å deep: 534.75", "O bonded to 3 Hf, 1.7 Å deep: 535.11", "O bonded to 3 Hf, 3.2 Å deep: 535.19"], "structure": {"about": "In Å, with z along the outward normal. The atoms with lines are numbered, and the rest of the species and the slab's nearest atoms follow.", "cell_ang": [[11.87, 0.0, 0.0], [-4.945, 11.033, 0.0], [0.0, 0.0, 25.0]], "atoms": ["Hf1 0.00 0.00 0.00", "N2 -1.24 1.89 0.19", "C3 -0.69 3.03 0.93", "C4 2.07 0.43 1.43", "O5 -1.87 0.45 -2.00", "O6 0.68 -1.07 -1.95", "Hf7 -0.84 2.36 -2.06", "O8 -1.34 -1.36 -0.21", "O9 0.88 1.40 -1.22", "C 0.96 0.64 2.27", "C 0.28 -0.59 2.42", "C 0.97 -1.57 1.68", "C 2.07 -0.93 1.05", "H 0.69 1.58 2.73", "H -0.63 -0.75 3.00", "H 0.67 -2.60 1.53", "H 2.78 -1.42 0.40", "H 2.76 1.18 1.08", "C -2.64 1.74 0.59", "H 0.37 3.16 0.70", "H -1.22 3.96 0.67", "H -0.79 2.89 2.02", "H -3.24 2.62 0.31", "H -2.73 1.61 1.67", "H -3.07 0.84 0.13", "Hf -1.46 -1.74 -2.18", "Hf 1.89 0.53 -2.76", "Hf -3.80 0.80 -2.69", "O 0.16 1.43 -3.66", "O 0.53 3.97 -2.10", "Hf 1.67 -2.96 -2.41", "O -1.94 4.21 -1.69", "O -2.60 2.45 -3.38", "H 2.39 -3.80 -0.06", "O 1.55 -3.71 -0.51", "O -3.45 -1.24 -3.12", "O -2.05 9.67 -3.31", "O -0.30 -3.50 -2.37", "O -2.70 -3.29 -1.69", "O 2.82 2.44 -3.15", "O 3.72 0.42 -1.72", "O -4.88 2.55 -2.28", "O -1.12 7.75 -1.82", "O -1.30 -1.91 -4.37", "Hf -0.19 9.61 -2.19", "O 0.13 -5.90 -1.11", "H 1.99 9.27 -0.60", "Hf -0.70 5.72 -2.43", "H 0.66 -5.16 -0.71"]}, "run_times": ["the ground state of a slab in VASP, in PBEsol and then r²SCAN and then HSE06, with its answer to a field (144 atoms): 3,100 s on 16 vCPUs (AMD EPYC).", "a core hole of a slab in VASP, in PBEsol and then r²SCAN and then HSE06, 9 runs (144 atoms): 1,898 to 6,767 s each on 16 vCPUs (AMD EPYC)."]}